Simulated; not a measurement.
{"formula": "BaAgBSe3", "space_group": "C2/m", "property": "band gap under pressure", "method": {"name": "r²SCAN+rVV10, from cells of slightly less and more volume with the shape and atoms relaxed, at 0 K", "program": "dft", "known_error": "In our tests of r²SCAN on nine mostly stiff crystals without moments, the gap's dE/d ln V was on average 1.0 eV from the measured one and its dE/dP 7 meV per GPa, though a soft crystal's error per GPa can be many times that."}, "notes": ["The remaining notes are on the crystal's structure and ground state.", "r²SCAN+rVV10 puts Cu's and Ag's filled d levels too high, so such a compound's gap is typically 0.6 to 1.1 eV too narrow, and can close."], "caution": "Some of these results are doubtful; see the notes after them.", "structure": {"cell": {"a": 11.781, "b": 6.911, "c": 8.331, "beta": 116.1}, "sites": [["Ag", "4g", 0, 0.2076, 0], ["Ba", "4i", 0.202, 0, 0.7254], ["B", "4i", 0.4607, 0, 0.2658], ["Se", "4i", 0.278, 0, 0.1627], ["Se", "8j", 0.0595, 0.2571, 0.3234]], "relaxed_in": "r²SCAN+rVV10", "starting_structure": "a calculated one from the Alexandria database"}, "values": {"gap_slope_with_pressure_meV_per_GPa": -66.1, "gap_slope_with_log_volume_eV": 2.2, "least_direct_gap_slope_with_log_volume_eV": 1.9, "hydrostatic_bulk_modulus_GPa": 33.2}, "ground_state": {"method": "r²SCAN+rVV10", "program": "dft", "energy_above_hull_meV_per_atom": 52, "band_gap_eV": 1.31, "magnetic_order": "none"}, "notes_on_the_results": {"notes": ["With 2% less and more volume (steps of 0.02 in ln V), and the shape and atoms relaxed, the pressure changes by +0.70 and −0.63 GPa, which is a bulk modulus of 33.2 GPa. Each 1% of volume changes a by 0.34%, b by 0.23% and c by 0.29%, and the angles too.", "The r²SCAN+rVV10 gap changes by −45 meV when squeezed and by +43 meV when stretched, so dE/d ln V is 2.20 eV and dE/dP is −66.1 meV per GPa.", "The least direct gap changes by −39 meV when squeezed and by +38 meV when stretched, so its dE/d ln V is 1.90 eV and its dE/dP is −57.3 meV per GPa.", "Its elastic constants didn't settle whether the structure is mechanically stable, and these results are for it with its symmetry kept."]}, "run_times": {"this_property": ["r²SCAN+rVV10 relaxation in a fixed cell, 7 runs (12 atoms, 144 k-points): from 20 s (4 steps) to 27 s (5 steps) on 16 vCPUs (AMD EPYC), summing to 2.7 min.", "r²SCAN+rVV10 single point with band energies, 3 runs (12 atoms, bands at 50 k-points): from 10 s (36 k-points) to 10 s (30 k-points) on 16 vCPUs (AMD EPYC), summing to 30 s.", "Together these used 51 vCPU-minutes."]}}